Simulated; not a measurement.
{"formula": "Na2Fe(HPO3)2", "space_group": "Pnma", "property": "refractive index and optical absorption", "method": {"name": "r²SCAN+U by independent particles, moved to HSE06's gap, without excitons, local fields, phonons or spin–orbit coupling", "program": "dft", "known_error": "We have no test on magnets, and in our tests on 54 other crystals with direct gaps over 1.2 eV, it missed the refractive index measured below the gap by 3% on average."}, "notes": ["In a magnet one shift for all transitions is crude, and those within an ion's own shell, which colour many such crystals, are missing.", "The onsets share the error of HSE06's gap. In our tests on 44 magnetic insulators of 3d metals, HSE06 missed the measured gap, mostly an edge of absorption, by 0.7 eV on average, and was usually too wide.", "The remaining notes are on the crystal's structure and ground state.", "In our tests on oxides, the gap in r²SCAN with a U missed measured ones by 0.5 eV on average, and was about as often too wide as too narrow.", "r²SCAN+U can choose the wrong magnetic order, or give one to a crystal that really has none."], "structure": {"cell": {"a": 12.046, "b": 5.466, "c": 9.208}, "sites": [["Na", "4c", 0.0953, 0.25, 0.2289], ["Na", "4c", 0.2199, 0.25, 0.8241], ["Fe", "4c", 0.3377, 0.25, 0.1365], ["H", "4c", 0.0775, 0.25, 0.4982], ["H", "4c", 0.4323, 0.25, 0.4902], ["P", "4c", 0.0161, 0.25, 0.6274], ["P", "4c", 0.3159, 0.25, 0.5047], ["O", "4c", 0.2661, 0.25, 0.3526], ["O", "4c", 0.3942, 0.25, 0.9151], ["O", "8d", 0.0517, 0.0211, 0.7113], ["O", "8d", 0.2119, 0.5176, 0.0899]], "relaxed_in": "r²SCAN+U (U = 2.5 eV on Fe)", "starting_structure": "a measured one from the Crystallography Open Database"}, "values": {"refractive_index_at_long_wavelengths": 1.62, "electronic_permittivity": 2.62, "refractive_index_at_589_nm": 1.64, "refractive_index_at_589_nm_by_polarisation": {"along a": 1.63, "along b": 1.64, "along c": 1.63}, "birefringence_at_long_wavelengths": 0.002, "birefringence_at_589_nm": 0.002, "abbe_number": 56, "onset_of_direct_absorption_at_1_per_μm_eV": 5.7, "onset_above_band_gap_eV": 1.59, "onset_of_direct_absorption_at_10_per_μm_eV": 6.58, "direct_absorption_at_589_nm_per_μm": 0, "efficiency_of_an_ideal_solar_cell_0.5_μm_thick_by_direct_absorption_percent": 0.0}, "ground_state": {"method": "r²SCAN+U", "program": "dft", "energy_above_hull_meV_per_atom": 0, "magnetic_order": "antiferromagnetic"}, "notes_on_the_results": {"notes": ["Every transition is moved up by 0.73 eV, which makes the least direct gap 4.11 eV, as in HSE06. That is also its band gap, to within 0.02 eV.", "The transition across r²SCAN+U's least direct gap is forbidden or nearly so: its Kane energy 2|p|²/m is under 0.01 eV. No transition at that point up to 3.0 eV higher has a mean Kane energy of 1 eV.", "Direct absorption that is under 1 per μm, but can still matter in a thick piece, begins at the least direct gap of 4.11 eV.", "Some polarisation reaches 1 per μm at 5.54 eV, and each has done so by 5.86 eV. But they don't all reach it at once until 6.10 eV. By axis, it is first reached at 5.67 eV along a, 5.56 eV along b and 5.85 eV along c.", "Up to 11 eV, the mean ε₂, smoothed by 0.1 eV, has peaks of 0.51 at 6.7 eV and 2.9 at 9.0 eV."]}, "run_times": {"this_property": ["HSE06 single point with band energies (104 atoms, 4 k-points, bands at 1 k-point, spin-polarised): 2.9 min on 32 vCPUs (AMD EPYC).", "r²SCAN+U single point with independent-particle optics (104 atoms, 36 k-points, 643 bands, k·p interpolation between the k-points, spin-polarised): 8.9 min on 16 vCPUs (AMD EPYC).", "r²SCAN+U single point with independent-particle optics (104 atoms, 36 k-points, 1 k-point for the optics, 192 empty bands, spin-polarised): 13 min on 16 vCPUs (AMD EPYC).", "Together these used 7.4 vCPU-hours."]}}